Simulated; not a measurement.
{"formula": "NbRh", "space_group": "P2/m", "property": "plasma frequency and Fermi velocity", "method": {"name": "r²SCAN", "program": "The DFT code and BoltzTraP2 26.3.1", "known_error": "In our tests on 28 metals, its plasma frequencies missed the measured ones by 13% in the median and were mostly too high, most of all in the magnets Fe and FeSn, at 1.7 and 2.6 times the measured."}, "notes": ["BoltzTraP2 interpolated the bands from 1541 irreducible k-points. The sums over the Fermi surface are at 300 K, without spin–orbit coupling. The plasma frequency is Drude's, unscreened. All electrons are taken to have one mean free path λ, which isn't calculated. Correlations that make electrons heavier are left out.", "The remaining notes are on the crystal's structure and ground state.", "A real form can lie above another if it is made at high pressure or temperature. DFT can also misrank two forms, as r²SCAN puts rutile above anatase, and hcp Co above bcc."], "caution": "Some of these results are doubtful; see the notes after them.", "structure": {"cell": {"a": 4.867, "b": 2.838, "c": 7.017, "beta": 104.03}, "sites": [["Nb", "1a", 0, 0, 0], ["Nb", "2m", 0.2554, 0, 0.6654], ["Rh", "1e", 0.5, 0.5, 0], ["Rh", "2n", 0.2557, 0.5, 0.333]], "relaxed_in": "r²SCAN", "starting_structure": "a calculated one from the Materials Project"}, "values": {"plasma_frequency_eV": 5.4, "rms_fermi_velocity_1e5_m_per_s": 4.27, "resistivity_times_mean_free_path_1e-16_ohm_m2": 7.86, "lowest_plasma_frequency_eV": 4.09, "highest_plasma_frequency_eV": 6.07, "resistivity_times_mean_free_path_along_best_axis_1e-16_ohm_m2": 6.6, "resistivity_times_mean_free_path_along_worst_axis_1e-16_ohm_m2": 12.6}, "ground_state": {"method": "r²SCAN", "program": "dft", "energy_above_hull_meV_per_atom": 18, "magnetic_order": "none"}, "notes_on_the_results": {"notes": ["The plasma frequency is 6.07 eV at 4° from a, 5.83 along b and 4.09 at 4° from the normal to the ab plane, with a root mean square of 5.40.", "The resistivity times λ is 6.60 × 10⁻¹⁶ Ω m² at 2° from a, 6.64 along b and 12.6 at 2° from the normal to the ab plane, with a harmonic mean of 7.86.", "These figures aren't quite converged: between the two densest k-meshes that were used, the lowest, the middle and the highest plasma frequency differ by 0.26, 0.11 and 0.03 eV, and their root mean square by 2%.", "The remaining notes are on the crystal's structure and ground state.", "Another structure of this formula, a measured one (COD 2310202) in space group P4/mmm, lies 18 meV per atom below the crystal."]}, "run_times": {"this_property": ["r²SCAN single point with band energies (6 atoms, 486 k-points, bands at 216 k-points): 13 s on 4 vCPUs (AMD EPYC).", "r²SCAN single point with band energies, 4 runs (6 atoms, 486 k-points): from 8 s (bands at 320 k-points) to 21 s (bands at 1,541 k-points) on 16 vCPUs (AMD EPYC), summing to 51 s.", "BoltzTraP2, band interpolation and Boltzmann transport, 3 runs (6 atoms, 9 bands): from 6 s (216 irreducible k-points) to 16 s (1,541 irreducible k-points) on 4 vCPUs (AMD EPYC), summing to 31 s.", "Together these used 17 vCPU-minutes."]}}